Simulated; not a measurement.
{"formula": "ZrPd2Pt5", "space_group": "I4/mmm", "property": "phonon-limited electrical resistivity", "method": {"name": "Harmonic phonons and their coupling to the electrons by linear response in r²SCAN, without spin–orbit coupling, and then the Boltzmann equation, whose result our own script scales to the converged plasma energy", "program": "dft", "known_error": "In our tests it gave 0.35 to 1.6 times the measured resistivities of 37 compounds, and typically 0.85 times."}, "notes": ["Its metals are perfectly ordered here, and a real alloy of them may not be. The resistivity is the ordered model's. Scattering by disorder is left out, and can far outweigh the phonons', so the disordered alloy's may be many times higher.", "The mesh of phonons stands for a supercell 12 Å wide. The electrons' smearing of 0.4 eV, with which the phonons were calculated, can hide a weak charge-density wave. For the sums over the Fermi surface, the phonons and their coupling were interpolated onto a much denser mesh.", "The resistivity that is given without an axis is the inverse of the conductivity's mean over directions, the mean free path is a mean too, and the plasma energy a root mean square.", "In our tests on 20 superconductors, λ in r²SCAN was typically 1.5 times the value inferred from experiment."], "caution": "Some of these results are doubtful; see the notes after them.", "structure": {"cell": {"a": 3.989, "c": 15.823}, "sites": [["Zr", "2a", 0, 0, 0], ["Pd", "4e", 0, 0, 0.2535], ["Pt", "2b", 0, 0, 0.5], ["Pt", "8g", 0, 0.5, 0.1245]], "relaxed_in": "r²SCAN", "starting_structure": "a guess, made by putting other elements into another crystal's structure, and relaxing or resizing it with learned potentials"}, "values": {"resistivity_300K_microohm_cm": 26, "resistivity_by_axis_300K_microohm_cm": {"a": 21, "c": 50}, "resistivity_rise_300K_percent_per_K": 0.35, "resistivity_77K_microohm_cm": 4.9, "resistivity_of_8nm_wire_along_best_of_three_axes_300K_microohm_cm": 38, "current_weighted_mean_free_path_300K_nm": 6.6, "drude_lifetime_300K_fs": 12, "electronic_thermal_conductivity_by_wiedemann_franz_300K_W_per_m_K": 28, "plasma_energy_eV": 4.0, "plasma_energy_by_axis_eV": {"a": 4.4, "c": 3.0}, "root_mean_square_fermi_speed_1e6_m_per_s": 0.3, "states_of_both_spins_at_fermi_level_per_eV_per_atom": 1.1, "electron_phonon_coupling_lambda": 0.35, "transport_electron_phonon_coupling": 0.36, "phonon_energy_below_which_half_of_the_transport_coupling_lies_meV": 13, "phonon_energy_below_which_half_of_the_resistivity_at_77K_lies_meV": 12}, "ground_state": {"method": "r²SCAN", "program": "dft", "energy_above_hull_meV_per_atom": 0, "magnetic_order": "none"}, "notes_on_the_results": {"notes": ["In μΩ cm, the resistivity is 1207 times the transport coupling, λ_tr, over the square of the plasma energy in eV, times 0.97 for how fully 300 K excites the phonons, and times 1.01 for the rest: the current favours the states that scatter least, and the bands change within kT of the Fermi level. The rise with temperature and the value at 77 K are by Ziman's formula, which at 77 K lay 10 to 80% above the full Boltzmann equation in our tests.", "The wire is a square one along a, the best of three directions at right angles, whose walls scatter every electron diffusely. Wires in other directions may differ: in our two tests on cubic metals, they gave up to 7% more in NiAl, and about twice as much in ReO₃.", "The mean free path isn't scaled to the converged plasma energy, and its convergence with the mesh for the Fermi surface wasn't checked. With an eighth of the points on the mesh for the Fermi surface, the resistivity comes out 2% lower, and changes by up to 3% along single directions, and the wire's differs by 1%. The density of states on the mesh for the Fermi surface is 5% below the converged one, so λ is probably about as much too low. The figure that is given for the states at the Fermi level is the converged one, and not the mesh's. The phonons' own mesh wasn't refined. The phonons were calculated directly at none of the wavevectors that would double the primitive cell, so an instability there could be missed.", "The Fermi level lies on a narrow peak, where the density of states is 27% above its mean over about 0.2 eV either way. The smeared phonons don't feel that peak, and scattering would wash it out, so λ may be too high. Spin fluctuations are left out, and if they are strong here they would add to the resistivity. Spin–orbit coupling is left out, which may matter with Pt."]}, "run_times": {"this_property": ["r²SCAN single point, 2 runs (8 atoms): 8 s (64 k-points) and 27 s (800 k-points) on 4 vCPUs (Intel Xeon).", "r²SCAN relaxation (8 atoms, 400 k-points, 2 steps): 19 s on 4 vCPUs (Intel Xeon).", "r²SCAN DFPT electron–phonon coupling with its ground state, Boltzmann resistivity and Eliashberg equations (8 atoms, 243 k-points, 9-point q-mesh, 4,608-point fine k- and q-mesh): 21 min on 60 vCPUs (Intel Xeon).", "Together these used 21 vCPU-hours."]}}